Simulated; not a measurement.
{"formula": "BaNi2(PO4)2", "space_group": "R-3", "property": "refractive index and optical absorption", "method": {"name": "r²SCAN+U by independent particles, moved to HSE06's gap, without excitons, local fields, phonons or spin–orbit coupling", "program": "dft", "known_error": "We have no test on magnets, and in our tests on 54 other crystals with direct gaps over 1.2 eV, it missed the refractive index measured below the gap by 3% on average."}, "notes": ["In a magnet one shift for all transitions is crude, and those within an ion's own shell, which colour many such crystals, are missing.", "The onsets share the error of HSE06's gap. In our tests on 44 magnetic insulators of 3d metals, HSE06 missed the measured gap, mostly an edge of absorption, by 0.7 eV on average, and was usually too wide.", "Coordinates of k are in the reciprocal axes of the conventional cell.", "The remaining notes are on the crystal's structure and ground state.", "In our tests on oxides of divalent Mn or Ni, the gap in r²SCAN with a U was mostly too narrow, by up to 1.8 eV.", "r²SCAN+U can choose the wrong magnetic order, or give one to a crystal that really has none."], "values": {"refractive_index_at_long_wavelengths": 1.74, "electronic_permittivity": 3.04, "refractive_index_at_589_nm": 1.76, "refractive_index_at_589_nm_by_polarisation": {"across c": 1.76, "along c": 1.75}, "birefringence_at_long_wavelengths": 0.009, "birefringence_at_589_nm": 0.009, "abbe_number": 58, "onset_of_direct_absorption_at_1_per_μm_eV": 5.6, "onset_above_band_gap_eV": 0.0, "onset_of_direct_absorption_at_10_per_μm_eV": 5.76, "direct_absorption_at_589_nm_per_μm": 0, "efficiency_of_an_ideal_solar_cell_0.5_μm_thick_by_direct_absorption_percent": 0.0}, "structure": {"cell": {"a": 4.808, "c": 23.379}, "sites": [["Ba", "3a", 0, 0, 0], ["Ni", "6c", 0, 0, 0.1688], ["P", "6c", 0, 0, 0.4268], ["O", "6c", 0, 0, 0.362], ["O", "18f", 0.0088, 0.3111, 0.5517]], "relaxed_in": "r²SCAN+U (U = 2.4 eV on Ni)", "starting_structure": "a measured one from the Crystallography Open Database"}, "ground_state": {"method": "r²SCAN+U", "program": "dft", "energy_above_hull_meV_per_atom": 0, "magnetic_order": "antiferromagnetic"}, "notes_on_the_results": {"notes": ["Every transition is moved up by 1.27 eV, which makes the least direct gap 5.60 eV, as in HSE06. That is also its band gap.", "The transition across r²SCAN+U's least direct gap, at a point near k = (0.65, −0.33, 0.28), is weak: its Kane energy 2|p|²/m is 0.18 eV, as a mean over polarisations (0.27 across c and 0.00 along c). No transition at that point up to 3.0 eV higher has a mean Kane energy of 1 eV.", "Some polarisation reaches 1 per μm at 5.60 eV, and at 5.72 eV all of them do, a spread of 0.11 eV. By axis, it is first reached at 5.60 eV across c and 5.72 eV along c.", "Up to 13 eV, the mean ε₂, smoothed, has peaks of 1.3 at 6.2 eV, 1.2 at 7.2 eV, 3.1 at 10.1 eV and 3.3 at 11.6 eV."]}, "run_times": {"this_property": ["HSE06 single point with band energies (13 atoms, 32 k-points, bands at 2 k-points, spin-polarised): 44 s on 16 vCPUs (AMD EPYC).", "r²SCAN+U single point with independent-particle optics, 2 runs (13 atoms, 256 k-points, spin-polarised): 28 s (1 k-point for the optics, 37 empty bands) and 6.0 min (51 empty bands) on 16 vCPUs (AMD EPYC).", "Together these used 1.9 vCPU-hours."]}}